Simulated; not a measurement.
{"formula": "Ti3ZnN", "space_group": "Pm-3m", "property": "relaxed structure and formation energy", "method": {"name": "r²SCAN", "program": "dft", "known_error": "On compounds other than oxides and halides in our tests, it missed measured formation enthalpies by 0.06 eV per atom and volumes by 1.6% on average. Its competing phases and elements may have used one too. Put on one zero, their energies agreed within 0.13 meV per atom in nine of ten, but about one magnetic run in fifty ended in another state."}, "notes": ["A learned potential took the relaxation's first steps, and DFT finished it. No distortion of lower symmetry was looked for, except any that an order of spins or orbitals brings, so the crystal may be unstable against one.", "The hull is built from a list of measured and predicted phases of these elements, in the same method. Most of those were relaxed by a learned potential and then loosely by DFT, which in a few left the potential's cell as it was.", "In our tests the cohesive energies of 22 transition metals missed by 0.4 eV per atom on average, and a compound carries its elements' errors in proportion.", "The states at the Fermi level are averaged over about 0.1 eV.", "The formation energy is relative to ω-Ti (lower in r²SCAN than its usual form), hcp Zn and N₂ molecules."], "structure": {"cell": {"a": 4.086}, "sites": [["Ti", "3c", 0, 0.5, 0.5], ["Zn", "1a", 0, 0, 0], ["N", "1b", 0.5, 0.5, 0.5]], "relaxed_in": "r²SCAN", "before_relaxation": {"source": "a calculated one from the Alexandria database", "space_group": "Pm-3m", "cell": {"a": 4.11}, "sites": [["Ti", "3c", 0, 0.5, 0.5], ["Zn", "1a", 0, 0, 0], ["N", "1b", 0.5, 0.5, 0.5]]}}, "values": {"formation_energy_eV_per_atom": -0.982, "energy_above_hull_meV_per_atom": 23, "cohesive_energy_eV_per_atom": 5.04, "band_gap_eV": 0.0, "states_at_fermi_level_per_eV_per_atom": 0.61, "unenhanced_sommerfeld_coefficient_mJ_per_K2_per_mol_of_atoms": 1.44, "density_g_per_cm3": 5.43, "volume_Å3_per_atom": 13.64, "magnetic_order": "none", "dimensions_of_bonding": 3, "is_polar": false, "nearest_neighbours_Å": {"Ti–N": 2.04, "Ti–Zn": 2.89}, "neighbours": {"Ti": "2 N at 2.04 Å (180° apart), 8 Ti at 2.89 Å and 4 Zn at 2.89 Å", "Zn": "12 Ti at 2.89 Å [cuboctahedron]", "N": "6 Ti at 2.04 Å [NTi₆ octahedron]"}, "lowest_mixture_of_other_formulas": [{"formula": "Ti2N", "space_group": "P4_2/mnm", "share_of_atoms": 0.6, "formation_energy_eV_per_atom": -1.458, "structure_is_from": "the Materials Project"}, {"formula": "TiZn", "space_group": "P4/mmm", "share_of_atoms": 0.4, "formation_energy_eV_per_atom": -0.263, "structure_is_by_analogy": true}], "energy_above_that_mixture_meV_per_atom": -2}, "notes_on_the_results": {"notes": ["The crystal lies 23 meV per atom above another structure of this formula, one from the Materials Project in space group Cmcm. That structure has a formation energy of −1.005 eV per atom and 13.5 Å³ per atom, and is listed with 10 atoms in its primitive cell. On its own mesh of k-points, that structure's gap is zero in r²SCAN.", "No lower state came from starting with parallel or opposed spins. The first, coarse run had moments, which died in the relaxation."]}, "run_times": {"relaxation_and_ground_state": ["The learned potential PET-MAD, first guess at the structure, which DFT may not use (5 atoms): 13 s on 4 vCPUs (AMD EPYC).", "r²SCAN single point, 11 runs: from 5 s (5 atoms, 500 k-points, light settings) to 18 s (10 atoms, 216 k-points, spin-polarised, light settings) on 4 vCPUs (AMD EPYC), summing to 1.7 min.", "r²SCAN relaxation, 2 runs (5 atoms, 9×9×9 k-mesh, spin-polarised, 4 steps): 9 to 10 s each on 4 vCPUs (AMD EPYC).", "r²SCAN single point with band energies (5 atoms, 686 k-points, bands at 140 k-points): 12 s on 4 vCPUs (AMD EPYC).", "Together these used 9.7 vCPU-minutes."]}}